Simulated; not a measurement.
{"formula": "C5H5BF3NO", "space_group": "P-1", "property": "relaxed structure and formation energy", "method": {"name": "r²SCAN+rVV10", "program": "dft", "known_error": "On molecular and organic crystals with hydrogen in our tests, none with a Hubbard U, it put 14 formation energies 0.1 eV per atom below their measured enthalpies, and made volumes 5% too small, on average. Its competing phases and elements may have used any of our builds. Put on one zero, their energies agreed within 0.13 meV per atom in nine of ten, but about one magnetic run in fifty ended in another state."}, "notes": ["The hull is built from a list of measured and predicted phases of these elements, in the same method. Most of those were relaxed by a learned potential and then loosely by DFT, which in a few left the potential's cell as it was.", "The formation energy leaves out zero-point energy, which matters with so much hydrogen, and in our tests those of compounds rich in N–H bonds lay 0.06 to 0.19 eV per atom below their measured enthalpies.", "The cohesive energy is relative to free atoms, and not to free molecules.", "An organic compound can lie far above the hull and still keep, since its bonds change only over high barriers.", "The groups are judged by their atoms' distances, and leave out bonds to metals.", "A label such as C1 counts that element's sites, in the structure's order.", "The formation energy is relative to graphite, H₂ molecules, α-rhombohedral B, O₂ molecules, N₂ molecules and F₂ molecules.", "Our list of phases has no other structure of this formula, so none was compared.", "In a crystal of molecules, the gap in r²SCAN+rVV10 was typically 35 to 45% narrower than by G₀W₀ in our tests."], "values": {"formation_energy_eV_per_atom": -0.937, "energy_above_hull_meV_per_atom": 218, "cohesive_energy_eV_per_atom": 5.11, "band_gap_eV": 2.71, "gap_is_direct": false, "least_direct_gap_eV": 3.11, "density_g_per_cm3": 1.79, "volume_Å3_per_atom": 9.46, "magnetic_order": "none", "covalent_groups_of_non_metals_per_formula_unit": {"C5H5BF3NO": 1}, "dimensions_of_bonding": 0, "is_polar": false, "nearest_neighbours_Å": {"H–N": 1.01, "C–H": 1.08, "C–O": 1.28, "B–F": 1.38, "C–C": 1.38}, "neighbours": {"C1": "2 C at 1.38 and 1.41 Å and 1 N at 1.38 Å", "C2 and C5": "1 H at 1.08 Å and 2 C at 1.39 to 1.41 Å (C–C–C 107°)", "C3": "1 H at 1.09 Å, 1 O at 1.28 Å and 1 C at 1.38 Å (O–C–C 123°)", "C4": "1 H at 1.08 Å, 1 N at 1.34 Å and 1 C at 1.40 Å (N–C–C 109°)", "H1": "1 N at 1.01 Å, facing 1 F at 1.88 Å (N–H···F 157°)", "H2, H3, H4 and H5": "1 C at 1.08 to 1.09 Å", "B": "3 F (1 at 1.38 and 2 at 1.39 Å) and 1 O at 1.52 Å", "O": "1 C at 1.28 Å and 1 B at 1.52 Å (C–O–B 121°)", "N": "1 H at 1.01 Å and 2 C at 1.34 and 1.38 Å (C–N–C 109°)", "F1, F2 and F3": "1 B at 1.38 to 1.39 Å"}, "lowest_mixture_of_other_formulas": [{"formula": "NH4BF4", "space_group": "Pnma", "share_of_atoms": 0.417, "formation_energy_eV_per_atom": -1.911, "structure_is_from": "the Materials Project"}, {"formula": "C", "share_of_atoms": 0.312}, {"formula": "H3BO3", "space_group": "P3_2", "share_of_atoms": 0.146, "formation_energy_eV_per_atom": -1.633, "structure_is_from": "the Materials Project"}, {"formula": "NH4F", "space_group": "P-43m", "share_of_atoms": 0.125, "formation_energy_eV_per_atom": -0.962, "structure_is_from": "our own calculations"}], "energy_above_that_mixture_meV_per_atom": 218}, "measured": ["Measured at 93 K: a = 4.598 Å, b = 7.913 Å, c = 9.080 Å, α = 99.35°, β = 93.07° and γ = 93.31° (Sakata et al., The Journal of Organic Chemistry, 2018; COD 4035385). The relaxed volume is 6.8% smaller. In the measured cell, the relaxed fractional coordinates put every atom but H within 0.12 Å of its measured place, and every H within 0.26 Å. A measured place of H is often rough, above all where it was found with X-rays, which hardly see H and put it too near the atom that it is bonded to.", "Measured: volume 10.15 Å³/atom (93 K, diffraction)."], "structure": {"cell": {"a": 4.496, "b": 7.669, "c": 8.907, "alpha": 97.14, "beta": 93.4, "gamma": 95.02}, "sites": [["C", "2i", 0.0142, 0.196, 0.2817], ["C", "2i", 0.1294, 0.7045, 0.6048], ["C", "2i", 0.1942, 0.0617, 0.2985], ["C", "2i", 0.2324, 0.6117, 0.8294], ["C", "2i", 0.2842, 0.5849, 0.6749], ["H", "2i", 0.0227, 0.2141, 0.0449], ["H", "2i", 0.1143, 0.7203, 0.4859], ["H", "2i", 0.2375, 0.0264, 0.412], ["H", "2i", 0.3089, 0.5433, 0.9208], ["H", "2i", 0.4181, 0.4869, 0.6242], ["B", "2i", 0.4839, 0.8215, 0.2083], ["O", "2i", 0.3134, 0.9801, 0.1869], ["N", "2i", 0.0565, 0.7424, 0.8542], ["F", "2i", 0.28, 0.6728, 0.1835], ["F", "2i", 0.3071, 0.1835, 0.8996], ["F", "2i", 0.3804, 0.1583, 0.6455]], "relaxed_in": "r²SCAN+rVV10", "before_relaxation": {"source": "a measured one from the Crystallography Open Database", "space_group": "P-1", "cell": {"a": 4.598, "b": 7.913, "c": 9.08, "alpha": 99.35, "beta": 93.07, "gamma": 93.31}, "sites": [["C", "2i", 0.0242, 0.1944, 0.2806], ["C", "2i", 0.126, 0.7057, 0.6091], ["C", "2i", 0.1956, 0.0602, 0.2972], ["C", "2i", 0.2085, 0.6156, 0.8264], ["C", "2i", 0.2711, 0.5882, 0.6762], ["H", "2i", 0.0413, 0.2124, 0.0568], ["H", "2i", 0.1268, 0.7173, 0.5066], ["H", "2i", 0.2223, 0.0289, 0.3935], ["H", "2i", 0.2786, 0.5518, 0.8993], ["H", "2i", 0.3911, 0.5044, 0.6291], ["B", "2i", 0.4907, 0.8219, 0.2108], ["O", "2i", 0.3195, 0.9765, 0.1885], ["N", "2i", 0.0354, 0.745, 0.8518], ["F", "2i", 0.299, 0.679, 0.1866], ["F", "2i", 0.3065, 0.188, 0.8946], ["F", "2i", 0.3792, 0.154, 0.6459]]}}, "notes_on_the_results": {"notes": ["DFT reaches this structure both by itself and after a learned potential has taken the relaxation's first steps. No distortion of lower symmetry was looked for, except any that an order of spins or orbitals brings, so the crystal may be unstable against one.", "Its volume ends 7% smaller than in the measured structure from which it began. The calculation leaves out thermal and zero-point expansion.", "The strongest bonds, judged by their lengths, form separate C₅H₅BONF₃ groups, and the shortest contact between those is H–F at 1.88 Å. Between atoms other than H it is N–F at 2.84 Å.", "The NH₄F in the mixture lies 11 meV per atom below a measured form, which is in space group P6_3mc (COD 2107259).", "The relaxed crystal is itself among the listed phases, and the Materials Project or the COD lists a sample in its space group.", "No moments survive from a start with parallel spins.", "The band gap is indirect, from the zone-boundary point k = (0.5, 0, −0.5) to the zone-boundary point k = (0, 0.5, −0.5). The least direct gap lies at the zone-boundary point k = (0.5, 0, 0). Here k is in the reciprocal axes of the conventional cell."]}, "run_times": {"relaxation_and_ground_state": ["The learned potential PET-MAD, first guess at the structure, which DFT may not use (32 atoms): 31 s on 4 vCPUs (AMD EPYC).", "r²SCAN+rVV10 single point, 2 runs (32 atoms, 30 k-points, spin-polarised): 7 to 8 s each on 16 vCPUs (AMD EPYC).", "r²SCAN+rVV10 relaxation, 4 runs (32 atoms): from 12 s (20 k-points, 8 steps) to 22 s (30 k-points, 14 steps) on 16 vCPUs (AMD EPYC), summing to 67 s.", "r²SCAN+rVV10 single point with band energies, 3 runs (32 atoms, 36 k-points): from 7 s (bands at 15 k-points) to 10 s (bands at 66 k-points) on 16 vCPUs (AMD EPYC), summing to 27 s.", "Together these used 31 vCPU-minutes."]}}